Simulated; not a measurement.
{"formula": "MgAl2Si6O16", "space_group": "P1", "property": "spin–orbit splittings at the band edges", "method": {"name": "r²SCAN with spin–orbit coupling", "program": "dft", "known_error": "In our tests on 11 semiconductors with no atom heavier than tellurium, r²SCAN's split-off energies were typically 5% under the measured ones (in Carrier and Wei, arXiv:cond-mat/0403409), while its gaps are usually too narrow, and its spin splittings have had only one test against measurement (Sakano et al., arXiv:1205.3005)."}, "notes": ["The bands, and so the gap, were made self-consistent with spin–orbit coupling, with no atom moved.", "Coordinates of k are in the reciprocal axes of the conventional cell.", "The remaining notes are on the crystal's structure and ground state.", "The gap in r²SCAN is typically 20 to 30% too narrow, by our tests."], "structure": {"cell": {"a": 4.938, "b": 8.105, "c": 8.615, "alpha": 88.46, "beta": 90.37, "gamma": 84.15}, "sites": [["Mg", "1a", -0.0022, 0.0064, -0.0038], ["Al", "1a", 0.5659, 0.7552, 0.1169], ["Al", "1a", 0.7943, 0.9674, 0.6082], ["Si", "1a", 0.0774, 0.8713, 0.2996], ["Si", "1a", 0.1069, 0.2568, 0.2127], ["Si", "1a", 0.3033, 0.8359, 0.7837], ["Si", "1a", 0.4115, 0.4625, 0.7011], ["Si", "1a", 0.6091, 0.3792, 0.0267], ["Si", "1a", 0.8973, 0.3488, 0.5284], ["O", "1a", -0.0097, 0.9289, 0.7834], ["O", "1a", 0.1684, 0.0619, 0.2572], ["O", "1a", 0.1714, 0.3728, 0.6245], ["O", "1a", 0.2929, 0.6386, 0.7683], ["O", "1a", 0.3408, 0.7477, 0.2673], ["O", "1a", 0.3783, 0.3225, 0.1442], ["O", "1a", 0.386, 0.8776, 0.9641], ["O", "1a", 0.4768, 0.9158, 0.6549], ["O", "1a", 0.525, 0.3442, 0.8501], ["O", "1a", 0.6822, 0.5613, 0.052], ["O", "1a", 0.6556, 0.4873, 0.5808], ["O", "1a", 0.7961, 0.1724, 0.5565], ["O", "1a", 0.8507, 0.8641, 0.1561], ["O", "1a", 0.8886, 0.2467, 0.0629], ["O", "1a", 0.948, 0.8489, 0.4642], ["O", "1a", 0.9689, 0.3726, 0.3434]], "relaxed_in": "r²SCAN", "starting_structure": "a calculated one from the Alexandria database"}, "values": {"r²SCAN_gap_without_the_coupling_eV": 5.46, "r²SCAN_gap_with_the_coupling_eV": 5.46, "valence_top_at": "near k = (−0.48, 0.13, 0.46)", "conduction_bottom_at": "Γ", "valence_spin_splitting_meV": 3, "valence_spin_splitting_coefficient_α_eV_Å": "under 0.05", "conduction_spin_splitting_meV": 0, "conduction_spin_splitting_coefficient_α_eV_Å": "under 0.05"}, "ground_state": {"method": "r²SCAN", "program": "dft", "energy_above_hull_meV_per_atom": 70, "magnetic_order": "none"}, "notes_on_the_results": {"notes": ["Without the coupling, neither edge is a threefold level that lies clear of the other bands, so no split-off energy is given.", "Spins at the valence edge: the band's two branches lie 2.8 meV apart. The edge lies 0.104 Å⁻¹ from the zone-boundary point k = (0.5, 0, −0.5), where time reversal makes them meet, and 1.0 meV higher than the band there. Near that point they have no splitting that is linear in k, or one with a coefficient under 0.05 eV Å. The fit gives about 0.024, which is too small to be resolved here.", "Spins at the conduction edge: the band's two branches lie within 1 meV of each other. Near Γ they have no splitting that is linear in k, or one with a coefficient under 0.05 eV Å."]}, "run_times": {"this_property": ["r²SCAN+SOC single point with band energies (25 atoms, 32 k-points, with a search for the band edges over many further k-points): 2.0 min on 16 vCPUs (AMD EPYC)."]}}